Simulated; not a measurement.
{"formula": "Ti3Mn2Si3", "space_group": "Cmcm", "property": "relaxed structure and formation energy", "method": {"name": "r²SCAN", "program": "dft", "known_error": "On magnetic metals in our tests, it missed measured formation enthalpies by 0.08 eV per atom and volumes by 2% on average. Its competing phases and elements may have used any of our builds. Put on one zero, their energies agreed within 0.13 meV per atom in nine of ten, but about one magnetic run in fifty ended in another state."}, "notes": ["The hull is built from a list of measured and predicted phases of these elements, in the same method. Most of those were relaxed by a learned potential and then loosely by DFT, which in a few left the potential's cell as it was.", "In our tests the cohesive energies of 22 transition metals missed by 0.4 eV per atom on average, and a compound carries its elements' errors in proportion.", "The states at the Fermi level are averaged over about 0.1 eV.", "A label such as Ti1 counts that element's sites, in the structure's order.", "The formation energy is relative to ω-Ti (lower in r²SCAN than its usual form), antiferromagnetic δ-Mn (lower in r²SCAN than its usual form) and diamond Si.", "Our list of phases has no other structure of this formula, so none was compared.", "r²SCAN can give a metal moments that are too large, or that the real one lacks, and can choose the wrong order."], "values": {"formation_energy_eV_per_atom": -0.613, "energy_above_hull_meV_per_atom": 86, "cohesive_energy_eV_per_atom": 4.93, "band_gap_eV": 0.0, "states_at_fermi_level_per_eV_per_atom": 0.69, "unenhanced_sommerfeld_coefficient_mJ_per_K2_per_mol_of_atoms": 1.63, "density_g_per_cm3": 4.87, "volume_Å3_per_atom": 14.4, "magnetic_order": "antiferromagnetic", "kind_of_order_is_decided_in_this_method": true, "net_moment_μB_per_formula_unit": 0.0, "dimensions_of_bonding": 3, "is_polar": false, "nearest_neighbours_Å": {"Mn–Si": 2.3, "Ti–Si": 2.6}, "neighbours": {"Ti1": "5 Si (2 at 2.61, 2 at 2.74 and 1 at 3.07 Å), 4 Mn at 2.86 Å and 6 Ti (4 at 3.33 and 2 at 3.34 Å)", "Ti2": "6 Si (2 at 2.60, 2 at 2.64 and 2 at 2.70 Å), 4 Mn (2 at 2.79, 1 at 2.98 and 1 at 3.07 Å) and 5 Ti at 3.20 to 3.35 Å", "Mn": "4 Si (2 at 2.30, 1 at 2.39 and 1 at 2.41 Å), 6 Ti at 2.79 to 3.07 Å and 2 Mn at 2.80 Å", "Si1": "2 Mn at 2.41 Å and 7 Ti (4 at 2.60, 2 at 2.74 and 1 at 3.07 Å)", "Si2": "3 Mn (2 at 2.30 and 1 at 2.39 Å), 1 Si at 2.30 Å and 5 Ti (1 at 2.61, 2 at 2.64 and 2 at 2.70 Å)"}, "lowest_mixture_of_other_formulas": [{"formula": "TiMnSi", "space_group": "P-62m", "share_of_atoms": 0.75, "formation_energy_eV_per_atom": -0.667, "structure_is_by_analogy": true}, {"formula": "TiSi", "space_group": "Pnma", "share_of_atoms": 0.25, "formation_energy_eV_per_atom": -0.796, "structure_is_from": "the Materials Project"}], "energy_above_that_mixture_meV_per_atom": 86}, "structure": {"cell": {"a": 3.61, "b": 10.262, "c": 12.442}, "sites": [["Ti", "4c", 0, 0.1496, 0.25], ["Ti", "8f", 0, 0.4317, 0.1154], ["Mn", "8f", 0, 0.2716, 0.5841], ["Si", "4c", 0, 0.8501, 0.25], ["Si", "8f", 0, 0.0985, 0.0441]], "relaxed_in": "r²SCAN", "before_relaxation": {"source": "a guess, made by putting other elements into a known structure and scaling its cell", "space_group": "Cmcm", "cell": {"a": 3.748, "b": 9.683, "c": 12.463}, "sites": [["Ti", "4c", 0, 0.1351, 0.25], ["Ti", "8f", 0, 0.4249, 0.1174], ["Mn", "8f", 0, 0.2821, 0.5826], ["Si", "4c", 0, 0.8352, 0.25], ["Si", "8f", 0, 0.1111, 0.0409]]}}, "notes_on_the_results": {"notes": ["DFT reaches this structure both by itself and after a learned potential has taken the relaxation's first steps. No distortion of lower symmetry was looked for, except any that an order of spins or orbitals brings, so the crystal may be unstable against one."]}, "run_times": {"relaxation_and_ground_state": ["The learned potential PET-OMat, first guess at the structure, which DFT may not use (16 atoms): 8 s on 4 vCPUs (AMD EPYC).", "r²SCAN single point, 3 runs (16 atoms): from 14 s (180 k-points, light settings) to 28 s (40 k-points, spin-polarised) on 4 vCPUs, summing to 69 s.", "r²SCAN single point, 19 runs (spin-polarised): from 10 s (16 atoms, 180 k-points, light settings) to 66 s (32 atoms, 90 k-points, light settings) on 16 vCPUs, summing to 6.7 min.", "r²SCAN relaxation, 5 runs (spin-polarised): from 9 s (16 atoms, 80 k-points, 2 steps) to 71 s (32 atoms, 105 k-points, 7 steps) on 16 vCPUs, summing to 2.6 min.", "r²SCAN single point, 2 runs (16 atoms, 180 k-points, spin-polarised, light settings): 28 to 40 s each on 16 vCPUs (AMD EPYC).", "r²SCAN single point with band energies (32 atoms, 198 k-points, bands at 117 k-points, spin-polarised): 75 s on 16 vCPUs (AMD EPYC).", "Together these used 3.2 vCPU-hours."]}}